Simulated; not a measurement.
{"formula": "Mg3Nb2O8", "space_group": "C2/m", "property": "Seebeck coefficient against doping and temperature", "of": {"carriers": "holes"}, "method": {"name": "Boltzmann equation at a constant relaxation time, on HSE06's bands with spin–orbit coupling, as our own script fitted them to its levels and r²SCAN's", "program": "The DFT code and BoltzTraP2 26.3.1", "known_error": "In our only tests with gaps over 1 eV in r²SCAN, on three oxides and TiCoSb, whose gaps reach 2.2 eV, it fell short of all 14 measured coefficients, typically by a third."}, "notes": ["BoltzTraP2 interpolated the bands from 310 k-points that symmetry leaves distinct, and misses further points near the edges by about 1 meV.", "Each mass is that of one parabolic band with as many holes and the same conductivity or Seebeck coefficient.", "The values without an axis are for grains of all orientations side by side. In so low a symmetry the axes are the conductivity's principal ones, which are found anew at each doping and temperature.", "While one sign of carrier conducts, the coefficient depends on how the relaxation time changes with energy, and not on its length. The second set of values has scattering in proportion to the density of states, which in doped crystals missed measurements by more, nearly always falling short, and sometimes had the wrong sign.", "Doping only moves the Fermi level in the static crystal's bands, which is crude at 10²¹ per cm³. Phonon drag and polarons are left out, and whether the crystal can be so doped or so heated isn't calculated.", "The remaining notes are on the crystal's structure and ground state.", "In a wide-gap oxide of Ti, V, Nb, Ta, Mo or W, the gap in r²SCAN is typically 0 to 15% below the measured edge of absorption, by our tests."], "caution": "Some of these results are doubtful; see the notes after them.", "structure": {"cell": {"a": 10.475, "b": 6.077, "c": 5.173, "beta": 111.57}, "sites": [["Mg", "2a", 0, 0, 0], ["Mg", "4h", 0, 0.2569, 0.5], ["Nb", "4i", 0.3113, 0, 0.8488], ["O", "4i", 0.1157, 0, 0.7447], ["O", "4i", 0.3834, 0, 0.2315], ["O", "8j", 0.1182, 0.2521, 0.2545]], "relaxed_in": "r²SCAN", "starting_structure": "a calculated one from the Alexandria database"}, "values": {"net_doping_per_cm3": [1e+18, 1e+19, 1e+20, 1e+21], "seebeck_coefficient_microvolt_per_K": {"300 K": [751, 552, 355, 162], "600 K": [801, 603, 404, 204], "900 K": [820, 622, 423, 221]}, "seebeck_coefficient_with_scattering_by_density_of_states_microvolt_per_K": {"300 K": [711, 513, 318, 148], "600 K": [798, 600, 402, 209], "900 K": [832, 634, 435, 238]}, "seebeck_coefficient_by_axis_microvolt_per_K": {"best conducting": {"300 K": [750, 552, 355, 163], "600 K": [800, 602, 403, 202], "900 K": [817, 619, 420, 218]}, "second": {"300 K": [754, 556, 359, 167], "600 K": [812, 613, 415, 216], "900 K": [833, 634, 436, 235]}, "third": {"300 K": [746, 548, 350, 152], "600 K": [787, 589, 390, 188], "900 K": [808, 610, 411, 210]}}, "conductivity_over_relaxation_time_1e18_per_ohm_m_s": {"300 K": [0.0091, 0.091, 0.91, 8.9], "600 K": [0.0082, 0.082, 0.81, 7.9], "900 K": [0.0072, 0.072, 0.71, 6.9]}, "conductivity_over_relaxation_time_by_axis_1e18_per_ohm_m_s": {"best conducting": {"300 K": [0.017, 0.17, 1.7, 17], "600 K": [0.015, 0.15, 1.5, 15], "900 K": [0.013, 0.13, 1.3, 13]}, "second": {"300 K": [0.0062, 0.062, 0.62, 6.1], "600 K": [0.0059, 0.059, 0.59, 5.8], "900 K": [0.0054, 0.054, 0.54, 5.3]}, "third": {"300 K": [0.0038, 0.038, 0.38, 3.7], "600 K": [0.0032, 0.032, 0.31, 3.0], "900 K": [0.0026, 0.026, 0.26, 2.4]}}, "fermi_level_below_the_valence_band_top_eV": {"300 K": [-0.16, -0.1, -0.04, 0.03], "600 K": [-0.37, -0.25, -0.13, 0.0], "900 K": [-0.6, -0.42, -0.24, -0.05]}, "conductivity_mass_in_electron_masses": {"300 K": [3.1, 3.1, 3.1, 3.2], "600 K": [3.5, 3.5, 3.5, 3.6], "900 K": [3.9, 3.9, 4.0, 4.1]}, "seebeck_mass_in_electron_masses": {"300 K": [7.3, 7.3, 7.3, 6.9], "600 K": [5.4, 5.4, 5.4, 5.0], "900 K": [4.2, 4.2, 4.1, 3.8]}, "highest_power_factor_over_relaxation_time_1e10_W_per_m_K2_s": {"300 K": 24, "600 K": 33, "900 K": 34}, "doping_at_that_power_factor_per_cm3": {"300 K": 9e+20, "600 K": 1e+21, "900 K": 1e+21}, "seebeck_coefficient_at_that_power_factor_microvolt_per_K": {"300 K": 169, "600 K": 204, "900 K": 221}, "gap_of_these_bands_eV": 5.93}, "ground_state": {"method": "r²SCAN", "program": "dft", "energy_above_hull_meV_per_atom": 47, "magnetic_order": "none"}, "notes_on_the_results": {"notes": ["The bands are r²SCAN's, corrected by a fit to HSE06's own levels at 43 k-points. Near the edges the fit misses a point that is left out of it by about 1 meV, on average.", "The bands have a gap of 5.93 eV, against a gap of 4.82 eV in r²SCAN with spin–orbit coupling.", "Within 0.3 eV of their top, the valence bands have maxima at a point near k = (0, 0.22, 0) (2 valleys). Here k is in the reciprocal axes of the conventional cell. Valleys with a barrier of under 15 meV between them count as one.", "The highest power factor is sought among the dopings of 10¹⁷ to 10²¹ per cm³ that give the coefficient the carriers' own sign, and leave the Fermi level within 0.5 eV of the gap. At 600 and 900 K it is still rising at one of those limits."]}, "run_times": {"this_property": ["r²SCAN+SOC single point with band energies, 5 runs (13 atoms, 64 k-points): from 8 s (bands at 12 k-points) to 55 s (bands at 131 k-points) on 16 vCPUs (Intel Xeon), summing to 1.9 min.", "Gaussian-process model of a hybrid's correction to the bands, 3 runs: 2 to 3 s each on 4 vCPUs (AMD EPYC), summing to 7 s.", "HSE06+SOC single point with band energies, 2 runs (13 atoms, 30 k-points, light settings): 92 s (bands at 13 k-points) and 2.5 min (bands at 18 k-points) on 16 vCPUs (Intel Xeon).", "BoltzTraP2, band interpolation and Boltzmann transport (13 atoms, 14 bands, 310 irreducible k-points): 7 s on 4 vCPUs (AMD EPYC).", "BoltzTraP2, band interpolation and search for valleys (13 atoms, 14 bands, 310 irreducible k-points): 3 s on 4 vCPUs (AMD EPYC).", "Together these used 96 vCPU-minutes."]}}